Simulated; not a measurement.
{"conductor": "IrAl (CsCl type)", "boundary": "Σ27 (552)[1-10] symmetric tilt boundary", "disorientation_deg": 31.6, "series": ["The resistance of grain boundaries in IrAl (CsCl type): symmetric tilt about [1-10]", "The resistance of the Σ27 (552)[1-10] symmetric tilt boundary in cubic conductors"], "method": "Landauer transmission at zero bias between two semi-infinite perfect crystals, from plane-wave PAW DFT in our DFT code, in r²SCAN, PBEsol, LAK (the meta-GGA of Lebeda, Aschebrock and Kümmel) and PBEsol+SOC (with spin–orbit coupling), all on one structure. The junction's potential comes from a slab of 268 atoms, with about 15 Å or more of each crystal, k-points that span 57 Å or more, Fermi–Dirac occupations at 300 K and no search for lower electronic states. Each crystal's potential comes from a bulk run of its own. The plane waves fade out smoothly around 570 eV in r²SCAN, 330 eV in PBEsol, 570 eV in LAK and 330 eV in PBEsol+SOC. The conductance per area, G, is averaged over the electrons' energies at 300 K, with the atoms at rest, and is summed over 603 inequivalent k-points in r²SCAN, which the program refined. With G₁ and G₂ the perfect crystals' ballistic conductances, the specific resistance is 1/G − (1/G₁ + 1/G₂)/2, a formula that takes the arriving electrons' directions to be randomised. 1 fΩ m² is 10⁻¹⁵ Ω m². In r²SCAN, PBEsol, LAK and PBEsol+SOC we left out the program's second self-consistent run, at 300 K and on refined k-points.", "structure_found_by": "The clean boundary is flat, ordered and at 0 K. 1,850 trials on interatomic potentials, ranked by the learned potential PET-MAD, proposed its forms, at the crystal's own composition. r²SCAN relaxed the best in a periodic bicrystal, whose boundaries are about 13 Å apart, and this is the lowest that ended soundly, or the simplest that ties with it. It was then set between two perfect crystals at r²SCAN's lattice, which were held at the offset of that bicrystal's grains, and r²SCAN relaxed the 25 Å between them again, in a slab with about 7 Å or more of each.", "tests": "On 15 ordered grain boundaries in 11 conductors, 25 Å of each crystal in the slab changed the resistance by at most 0.5%. Relaxing a region about 10 Å thicker around each of those boundaries changed its resistance by at most 2%. As a second code, SIESTA with TBtrans repeated 200 of our smaller ordered boundaries in PBEsol, on the same structures and by the same formula. Of those, 95 had a guest, and 183 were drawn at random. It gave no result on 2 more. Our DFT code's whole resistance differed from SIESTA's by a median 1.3%, and by at most 20%.", "lab_check": "We found no usable measurement of the resistance of a boundary or fault in such a compound. On elemental metals' clean boundaries this method missed its lab check, as in earlier studies, since real polycrystals resisted up to several times as much.", "doubts": ["Some of these results are doubtful; see the notes after them."], "results": {"r²SCAN": {"specific_resistance_fOhm_m2": 13.2, "conductance_per_fOhm_m2": 0.0608, "perfect_crystal's_ballistic_conductance_per_fOhm_m2": 0.309, "percent_of_channels_reflected": 80.3, "program's_estimate_of_the_k_sum's_error_in_the_conductance_percent": 1.0}, "PBEsol": {"specific_resistance_fOhm_m2": 11.1, "conductance_per_fOhm_m2": 0.07053, "perfect_crystal's_ballistic_conductance_per_fOhm_m2": 0.325, "percent_of_channels_reflected": 78.3, "program's_estimate_of_the_k_sum's_error_in_the_conductance_percent": 1.0}, "LAK": {"specific_resistance_fOhm_m2": 18.2, "conductance_per_fOhm_m2": 0.04589, "perfect_crystal's_ballistic_conductance_per_fOhm_m2": 0.282, "percent_of_channels_reflected": 83.7, "program's_estimate_of_the_k_sum's_error_in_the_conductance_percent": 1.0}, "PBEsol+SOC": {"specific_resistance_fOhm_m2": 11.5, "conductance_per_fOhm_m2": 0.06769, "perfect_crystal's_ballistic_conductance_per_fOhm_m2": 0.307, "percent_of_channels_reflected": 77.9, "program's_estimate_of_the_k_sum's_error_in_the_conductance_percent": 0.9}}, "range_across_methods_as_percent_of_their_mean": 52.9, "resistivity_that_one_such_boundary_across_a_line_every_10_nm_would_add_uOhm_cm": {"r²SCAN": 132, "PBEsol": 111, "LAK": 182, "PBEsol+SOC": 115}, "copper_calculated_likewise": {"boundary": "Σ5 (210)[001] symmetric tilt boundary", "specific_resistance_fOhm_m2": {"r²SCAN": 0.142, "PBEsol": 0.14, "LAK": 0.146}, "this_boundary's_over_that": {"r²SCAN": 93, "PBEsol": 79, "LAK": 120}}, "the_boundary": {"about": "In r²SCAN, for the clean boundary in the periodic bicrystal. A bond joins unlike atoms within 3.24 Å. An atom is disturbed if its neighbours lie, as a root mean square, over a tenth of the shortest bond from their places in either grain. The grains are distorted even in their middles, so the bicrystal's two boundaries interact. ", "lattice_constants_A": [2.994, 2.994, 2.994], "energy_J_m2": 1.556, "excess_volume_A3_per_A2": 0.54, "repeat's_area_A2": 65.9, "the_boundary's_plane_is": "a glide plane", "disturbed_atoms_per_nm2": 45.6, "net_bonds_missing_per_nm2": 12.1, "shortest_distances_A": {"bicrystal": {"Al–Al": 2.78, "Al–Ir": 2.32, "Ir–Ir": 2.73}, "bulk": {"Al–Al": 2.99, "Al–Ir": 2.59, "Ir–Ir": 2.99}}}, "its_electrons": {"method": "r²SCAN", "percent_reflected_at_0.15_eV_below_the_Fermi_level_at_it_and_0.15_eV_above": [82, 80, 80], "least_and_most_Bader_charge_e": {"between_the_crystals": {"Al": [2.03, 2.34], "Ir": [-2.72, -1.89]}, "in_the_lower_crystal": {"Al": 2.33, "Ir": -2.32}}}, "structure": {"repeat_in_the_plane_A": [[4.2336, 0.0, 0.0], [0.0, 15.5552, 0.0]], "lower_crystal": {"fills_the_heights_below_A": 0.272, "vectors_A": [[4.2336, 0.0, 0.0], [0.0, 15.5552, 0.0], [-2.1168, 6.3373, 0.4074]], "atoms_A": [["Ir", 1.058, 1.584, 3.735], ["Al", 1.058, 0.72, 6.179]]}, "atoms_between_A": [["Al", 1.058, 5.323, 0.459], ["Ir", 1.058, 13.117, 0.487], ["Al", 3.175, 11.678, 0.869], ["Ir", 3.175, 3.883, 0.888], ["Al", 1.058, 2.442, 1.289], ["Ir", 1.058, 10.241, 1.287], ["Al", 3.175, 8.798, 1.673], ["Ir", 3.175, 1.008, 1.711], ["Al", 1.058, 15.131, 2.115], ["Ir", 1.058, 7.346, 2.079], ["Al", 3.175, 5.899, 2.493], ["Ir", 3.175, 13.698, 2.522], ["Al", 1.058, 12.265, 2.919], ["Ir", 1.058, 4.452, 2.905], ["Al", 3.175, 3.01, 3.341], ["Ir", 3.175, 10.823, 3.31], ["Al", 1.058, 9.38, 3.699], ["Ir", 1.058, 1.578, 3.755], ["Al", 3.175, 0.149, 4.187], ["Ir", 3.175, 7.926, 4.079], ["Al", 1.058, 6.479, 4.498], ["Ir", 1.058, 14.277, 4.567], ["Al", 3.175, 12.848, 4.975], ["Ir", 3.175, 5.027, 4.915], ["Al", 1.058, 3.577, 5.37], ["Ir", 1.058, 11.405, 5.336], ["Al", 3.175, 9.962, 5.744], ["Ir", 3.175, 2.156, 5.804], ["Al", 1.058, 0.716, 6.27], ["Ir", 1.058, 8.501, 6.068], ["Al", 3.175, 7.065, 6.51], ["Ir", 3.175, 14.852, 6.63], ["Ir", 1.058, 5.61, 6.896], ["Al", 1.058, 13.432, 7.033], ["Al", 3.175, 4.188, 7.401], ["Ir", 3.175, 11.996, 7.384], ["Al", 1.058, 10.538, 7.744], ["Ir", 1.058, 2.749, 7.836], ["Ir", 3.175, 9.065, 8.06], ["Al", 3.175, 1.286, 8.354], ["Al", 1.058, 7.613, 8.483], ["Ir", 1.058, 15.41, 8.689], ["Ir", 3.175, 6.226, 8.898], ["Al", 3.175, 13.996, 9.255], ["Al", 1.058, 4.857, 9.367], ["Ir", 1.058, 12.542, 9.41], ["Al", 3.175, 10.983, 9.782], ["Ir", 3.175, 3.402, 9.837], ["Ir", 1.058, 9.538, 10.009], ["Al", 1.058, 1.894, 10.337], ["Ir", 3.175, 0.459, 10.763], ["Ir", 1.058, 6.937, 10.906], ["Al", 3.175, 8.438, 11.176], ["Al", 3.175, 5.637, 11.453], ["Al", 1.058, 11.349, 11.534], ["Ir", 3.175, 12.816, 11.597], ["Ir", 1.058, 4.17, 11.753], ["Al", 1.058, 14.442, 11.871], ["Al", 3.175, 2.664, 12.3], ["Ir", 1.058, 9.068, 12.774], ["Ir", 1.058, 1.29, 12.757], ["Al", 3.175, 10.441, 13.232], ["Al", 1.058, 6.665, 13.661], ["Ir", 1.058, 11.948, 13.778], ["Ir", 3.175, 5.038, 13.934], ["Al", 1.058, 3.571, 13.998], ["Al", 3.175, 13.414, 14.078], ["Al", 3.175, 0.66, 14.355], ["Ir", 1.058, 14.715, 14.625], ["Ir", 3.175, 8.237, 14.768], ["Al", 1.058, 9.672, 15.195], ["Ir", 1.058, 1.76, 15.523], ["Ir", 3.175, 11.179, 15.694], ["Al", 3.175, 3.205, 15.749], ["Ir", 1.058, 4.765, 16.121], ["Al", 1.058, 12.634, 16.164], ["Al", 3.175, 6.218, 16.277], ["Ir", 3.175, 14.003, 16.633], ["Ir", 1.058, 7.632, 16.842], ["Al", 1.058, 15.39, 17.049], ["Al", 3.175, 9.063, 17.177], ["Ir", 3.175, 1.287, 17.471], ["Ir", 1.058, 10.527, 17.695], ["Al", 1.058, 2.761, 17.787], ["Ir", 3.175, 4.219, 18.147], ["Al", 3.175, 11.966, 18.131], ["Al", 1.058, 5.655, 18.498], ["Ir", 1.058, 13.388, 18.635], ["Ir", 3.175, 7.075, 18.902], ["Al", 3.175, 14.842, 19.021], ["Al", 1.058, 8.494, 19.261], ["Ir", 1.058, 0.723, 19.464], ["Al", 3.175, 2.185, 19.787], ["Ir", 3.175, 9.934, 19.727], ["Al", 1.058, 11.355, 20.161], ["Ir", 1.058, 3.628, 20.195], ["Al", 3.175, 5.07, 20.556], ["Ir", 3.175, 12.804, 20.616], ["Al", 1.058, 14.256, 21.033], ["Ir", 1.058, 6.499, 20.965], ["Al", 3.175, 7.926, 21.344], ["Ir", 3.175, 0.149, 21.452], ["Al", 1.058, 1.602, 21.832], ["Ir", 1.058, 9.355, 21.776], ["Al", 3.175, 10.788, 22.191], ["Ir", 3.175, 3.045, 22.221], ["Al", 1.058, 4.487, 22.612], ["Ir", 1.058, 12.23, 22.626], ["Al", 3.175, 13.677, 23.039], ["Ir", 3.175, 5.92, 23.009], ["Al", 1.058, 7.353, 23.417], ["Ir", 1.058, 15.124, 23.453], ["Al", 3.175, 1.02, 23.858], ["Ir", 3.175, 8.786, 23.82], ["Al", 1.058, 10.219, 24.242], ["Ir", 1.058, 2.464, 24.245], ["Al", 3.175, 3.9, 24.662], ["Ir", 3.175, 11.66, 24.644], ["Al", 1.058, 13.101, 25.072], ["Ir", 1.058, 5.339, 25.045]], "upper_crystal": {"fills_the_heights_above_A": 25.259, "vectors_A": [[-4.2336, 0.0, 0.0], [0.0, -15.5552, 0.0], [2.1168, -6.3373, 0.4074]], "atoms_A": [["Ir", 3.175, 13.971, 16.5], ["Al", 3.175, 14.835, 18.945]]}}, "notes_on_the_results": {"doubts": ["Few or none of the search's random starts led straight to this form, so a lower one may well exist.", "In r²SCAN, PBEsol, LAK and PBEsol+SOC: a crystal's potential in the slab strays from its bulk's by over 0.15 eV somewhere, so the slab may be too short.", "In the transmission's longer slab r²SCAN leaves a force of 0.18 eV/Å on a relaxed atom."]}, "run_times": ["r²SCAN relaxation between two leads, in our DFT code (188 atoms): 199 s on 32 vCPUs (AMD EPYC).", "r²SCAN transmission in our DFT code, in which at least one calculation stopped for want of memory (268 atoms): 1,162 s on 32 vCPUs (Intel Xeon).", "r²SCAN transmission in our DFT code (268 atoms): 442 s on one H100.", "PBEsol transmission in our DFT code (268 atoms): 3,059 s on 32 vCPUs (AMD EPYC).", "LAK transmission in our DFT code, in which at least one calculation stopped for want of memory (268 atoms): 433 s on 32 vCPUs (AMD EPYC).", "LAK transmission in our DFT code (268 atoms): 644 s on one H100.", "PBEsol+SOC transmission in our DFT code (268 atoms): 1,501 s on one H100."]}